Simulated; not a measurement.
{"formula": "Cu3CoO6", "space_group": "Cmmm", "property": "band gap", "method": {"name": "HSE06, without phonons or spin–orbit coupling", "program": "dft", "known_error": "In our tests on 44 magnetic insulators of 3d metals, HSE06 missed the measured gap, mostly an edge of absorption, by 0.7 eV on average, and was usually too wide."}, "notes": ["The least direct gap is taken within one spin.", "HSE06 can hold up moments and open a false gap in a compound that is really a metal, as many with one d electron or a mixed valence are.", "Coordinates of k are in the reciprocal axes of the conventional cell.", "The remaining notes are on the crystal's structure and ground state.", "r²SCAN+U can choose the wrong magnetic order, or give one to a crystal that really has none."], "caution": "Some of these results are doubtful; see the notes after them.", "values": {"band_gap_eV": 0.16, "gap_type": "indirect", "valence_top_at": "zone-boundary point k = (0, 1, 0)", "conduction_bottom_at": "zone-boundary point k = (0, 1, 0.5)", "least_direct_gap_eV": 0.83, "least_direct_gap_at": "zone-boundary point k = (0, 1, 0.5)", "sizes_of_the_largest_moments_within_atomic_spheres_μB": {"Co": 1.92, "Cu": 1.09, "O": 0.4}}, "structure": {"cell": {"a": 6.942, "b": 9.499, "c": 2.959}, "sites": [["Cu", "2a", 0, 0, 0], ["Cu", "4f", 0.25, 0.25, 0.5], ["Co", "2b", 0.5, 0, 0], ["O", "4j", 0, 0.365, 0.5], ["O", "8p", 0.1909, 0.1279, 0]], "relaxed_in": "r²SCAN+U (U = 2.3 eV on Co)", "starting_structure": "a calculated one from the Alexandria database"}, "ground_state": {"method": "r²SCAN+U", "program": "dft", "energy_above_hull_meV_per_atom": 87, "band_gap_eV": 0.0, "magnetic_order": "ferrimagnetic"}, "notes_on_the_results": {"notes": ["Both edges belong to the minority spin.", "HSE06's run for the gap ends with other moments than the ground state's: the net moment per formula unit goes from 1.21 to 2.00 μB.", "The remaining notes are on the crystal's structure and ground state.", "One compound that might be among its lowest competing phases, Cu₅Co₁₉O₃₂ (structure by analogy, space group R3m, with 56 atoms in its primitive cell), went uncalculated, so the energy above the hull may be too low.", "The crystal comes out as a metal with its U, which suits insulators: a U favours moments, and an order of charges or orbitals that would open a gap can be missed."]}, "run_times": {"this_property": ["HSE06 single point with band energies, 3 runs (10 atoms, 150 k-points, spin-polarised): from 30 s (bands at 4 k-points) to 42 s (bands at 10 k-points) on 16 vCPUs (AMD EPYC), summing to 1.7 min.", "PBEsol+U single point, 2 runs (10 atoms, 45 k-points, spin-polarised): 7 s each on 4 vCPUs (AMD EPYC).", "PBEsol+U search for the lowest filling of the orbitals (10 atoms, 45 k-points, spin-polarised, light settings): 19 s on 4 vCPUs (AMD EPYC).", "Together these used 30 vCPU-minutes."]}}